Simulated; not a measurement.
{"formula": "SmTl", "space_group": "Pm-3m", "property": "surface energy and work function", "of": {"face": "(1 1 1)", "terminations": ["Sm, with Tl at 1.11 Å beneath it as cut", "Tl, with Sm at 1.11 Å beneath it as cut"]}, "method": {"name": "r²SCAN on a slab", "program": "our DFT code", "known_error": "In our r²SCAN tests, work functions were 0.2 eV too low on average and up to 0.7 (37 faces of 16 crystals), and five elements' mean surface energies within 21% of measurement; compounds' are untested."}, "notes": ["The surface stress is rough: in our test on one face of a metal, it went from 0.8 to 1.9 N/m with the mesh and the thickness.", "The cut breaks 23.6 Sm–Tl (3.32 Å) and 11.8 Sm–Sm (3.84 Å) bonds per nm², for the two new faces together.", "The slab's two sides differ, so its energy and stress are their means, and any pair of numbers is in the order of the terminations.", "The slab is bare and stoichiometric. A learned potential (PET-OMat) chose its cut and starting positions, from which r²SCAN relaxed it, with its middle held. A reconstruction may have been missed, and no other thickness was tried.", "The values leave out spin–orbit coupling.", "The remaining notes are on the crystal's structure and ground state.", "Sm is calculated as trivalent, with its 4f electrons held in the core, so their moment and levels are left out. Its PAW file is pslibrary's, regenerated with an added f projector that was set by agreement with VASP.", "The ground state's values with spin–orbit coupling are our DFT code's without it, plus the changes that VASP finds in r²SCAN, since our DFT code can't add it with our PAW files that hold 4f electrons in the core."], "values": {"mean_surface_energy_J_per_m2": 0.97, "work_function_eV": [2.69, 3.97], "mean_tensile_surface_stress_averaged_over_directions_N_per_m": 1.2, "outer_atoms_move_out_from_slab_middle_A": [{"Sm": -0.24}, {"Tl": -0.14}]}, "structure": {"cell": {"a": 3.835}, "sites": [["Sm", "1a", 0, 0, 0], ["Tl", "1b", 0.5, 0.5, 0.5]], "relaxed_in": "r²SCAN", "starting_structure": "a measured one from the Crystallography Open Database", "slab": {"atoms": 14, "thickness_A": 15.5, "surface_cell": {"a": 5.42, "b": 5.42, "gamma": 60.0}}}, "ground_state": {"method": "r²SCAN", "program": "our DFT code", "energy_above_hull_meV_per_atom": 0, "magnetic_order_without_4f_moments": "none"}, "notes_on_the_results": {"notes": ["Another cut of this face gives 0.93 J/m²."]}, "run_times": {"this_property": ["The learned potential PET-OMat, first guess at the structure, which DFT may not use (2 atoms): 10 s on 4 vCPUs (AMD EPYC).", "The learned potential PET-OMat, screening and relaxations of candidate slabs, 3 runs (at most 112 atoms): from 24 s (1 face) to 51 s (8 faces) on 16 vCPUs, summing to 1.7 min.", "Our DFT code, r²SCAN relaxation in a fixed cell, 4 runs (cell with vacuum): from 12 s (12 atoms, 70 k-points, 4 steps) to 79 s (28 atoms, 28 k-points, 5 steps) on 16 vCPUs, summing to 2.1 min.", "Our DFT code, r²SCAN relaxation in a fixed cell (8 atoms, 100 k-points, cell with vacuum, 4 steps): 23 s on 4 vCPUs (AMD EPYC).", "Our DFT code, r²SCAN single point, 3 runs (cell with vacuum): from 9 s (12 atoms, 150 k-points) to 30 s (28 atoms, 60 k-points) on 16 vCPUs (AMD EPYC), summing to 68 s.", "Our DFT code, r²SCAN single point, 7 runs: from 8 s (2 atoms, 3,825 k-points) to 30 s (14 atoms, 100 k-points, cell with vacuum) on 4 vCPUs (AMD EPYC), summing to 2.2 min.", "Together these used 90 vCPU-minutes.", "These runs were for 5 cuts of its faces together."]}}